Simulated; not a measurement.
{"formula": "CoP2O6", "space_group": "C2/c", "property": "refractive index and optical absorption", "method": {"name": "r²SCAN+U by independent particles, moved to HSE06's gap, without excitons, local fields, phonons or spin–orbit coupling", "program": "dft", "known_error": "We have no test on magnets, and in our tests on 54 other crystals with direct gaps over 1.2 eV, it missed the refractive index measured below the gap by 3% on average."}, "notes": ["In a magnet one shift for all transitions is crude, and those within an ion's own shell, which colour many such crystals, are missing.", "The onsets share the error of HSE06's gap. In our tests on 44 magnetic insulators of 3d metals, HSE06 missed the measured gap, mostly an edge of absorption, by 0.7 eV on average, and was usually too wide.", "Coordinates of k are in the reciprocal axes of the conventional cell.", "The remaining notes are on the crystal's structure and ground state.", "In our tests on oxides, the gap in r²SCAN with a U missed measured ones by 0.5 eV on average, and was about as often too wide as too narrow.", "r²SCAN+U can choose the wrong magnetic order, or give one to a crystal that really has none."], "caution": "The crystal's structure or ground state is in some doubt; see the notes after the results.", "structure": {"cell": {"a": 11.808, "b": 8.31, "c": 9.961, "beta": 118.6}, "sites": [["Co", "4c", 0.25, 0.25, 0], ["Co", "4e", 0, 0.5527, 0.25], ["P", "8f", 0.009, 0.2372, 0.4764], ["P", "8f", 0.1964, 0.0077, 0.6957], ["O", "8f", 0.0348, 0.3795, 0.408], ["O", "8f", 0.0477, 0.2574, 0.917], ["O", "8f", 0.0793, 0.113, 0.1558], ["O", "8f", 0.1406, 0.1387, 0.5622], ["O", "8f", 0.201, 0.4197, 0.8239], ["O", "8f", 0.2329, 0.0791, 0.846]], "relaxed_in": "r²SCAN+U (U = 2.3 eV on Co)", "starting_structure": "a measured one from the Crystallography Open Database"}, "values": {"refractive_index_at_long_wavelengths": 1.64, "electronic_permittivity": 2.68, "refractive_index_at_589_nm": 1.65, "refractive_index_at_589_nm_by_polarisation": {"nearly perpendicular to the bc plane": 1.64, "along b": 1.65, "at 9° from c": 1.66}, "birefringence_at_long_wavelengths": 0.026, "birefringence_at_589_nm": 0.028, "abbe_number": 71, "onset_of_direct_absorption_at_1_per_μm_eV": 5.68, "onset_above_band_gap_eV": 0.78, "onset_of_direct_absorption_at_10_per_μm_eV": 8.11, "direct_absorption_at_589_nm_per_μm": 0, "efficiency_of_an_ideal_solar_cell_0.5_μm_thick_by_direct_absorption_percent": 0.0}, "ground_state": {"method": "r²SCAN+U", "program": "dft", "energy_above_hull_meV_per_atom": 0, "magnetic_order": "ferrimagnetic", "kind_of_order_is_decided_in_this_method": false}, "notes_on_the_results": {"notes": ["Every transition is moved up by 1.19 eV, which makes the least direct gap 4.90 eV, as in HSE06. That is also its band gap, to within 0.02 eV.", "The transition across r²SCAN+U's least direct gap, at the zone-boundary point k = (0.5, 0.5, −0.5), is forbidden or nearly so: its Kane energy 2|p|²/m is under 0.01 eV. No transition at that point up to 3.0 eV higher has a mean Kane energy of 1 eV.", "Direct absorption that is under 1 per μm, but can still matter in a thick piece, begins at the least direct gap of 4.90 eV.", "Some polarisation reaches 1 per μm at 5.40 eV, and each has done so by 5.76 eV. But they don't all reach it at once until 6.16 eV.", "Up to 12 eV, the mean ε₂, smoothed, has a peak of 3.4 at 11.2 eV.", "The remaining notes are on the crystal's structure and ground state.", "The magnetic order is undecided, since the lowest states are too close to rank with confidence."]}, "run_times": {"this_property": ["HSE06 single point with band energies (36 atoms, 16 k-points, bands at 2 k-points, spin-polarised): 2.0 min on 16 vCPUs (AMD EPYC).", "r²SCAN+U single point with independent-particle optics, 2 runs (36 atoms, 120 k-points, spin-polarised): 4.3 min (1 k-point for the optics, 79 empty bands) and 34 min (117 empty bands) on 16 vCPUs (AMD EPYC).", "Together these used 11 vCPU-hours."]}}